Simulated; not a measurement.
{"formula": "Li2TaNbRu2Ge2", "space_group": "P-4m2", "property": "relaxed structure and formation energy", "method": {"name": "r²SCAN", "program": "dft", "known_error": "On alloys and other crystals with few anions or none in our tests, it missed measured formation enthalpies by 0.05 eV per atom and volumes by 1.5% on average. Its competing phases and elements may have used any of our builds. Put on one zero, their energies agreed within 0.13 meV per atom in nine of ten, but about one magnetic run in fifty ended in another state."}, "notes": ["A learned potential took the relaxation's first steps, and DFT finished it. No distortion of lower symmetry was looked for, except any that an order of spins or orbitals brings, so the crystal may be unstable against one.", "The values with spin–orbit coupling rest on a further run, with no atom moved. All the others leave it out.", "The hull is built from a list of measured and predicted phases of these elements, in the same method. Most of those were relaxed by a learned potential and then loosely by DFT, which in a few left the potential's cell as it was.", "In our tests the cohesive energies of 22 transition metals missed by 0.4 eV per atom on average, and a compound carries its elements' errors in proportion.", "A label such as Ge1 counts that element's sites, in the structure's order.", "Our list of phases has no other structure of this formula, so none was compared.", "In an intermetallic compound, boride, carbide or silicide of a transition metal, the gap in r²SCAN can be too wide as well as too narrow."], "caution": "Some of these results are doubtful; see the notes after them.", "structure": {"cell": {"a": 4.3, "c": 6.081}, "sites": [["Li", "2g", 0, 0.5, 0.251], ["Ta", "1a", 0, 0, 0], ["Nb", "1c", 0.5, 0.5, 0.5], ["Ru", "2g", 0, 0.5, 0.7508], ["Ge", "1b", 0.5, 0.5, 0], ["Ge", "1d", 0, 0, 0.5]], "relaxed_in": "r²SCAN", "before_relaxation": {"source": "a calculated one from the Open Quantum Materials Database", "space_group": "P-4m2", "cell": {"a": 4.326, "c": 6.118}, "sites": [["Li", "2g", 0, 0.5, 0.2503], ["Ta", "1a", 0, 0, 0], ["Nb", "1c", 0.5, 0.5, 0.5], ["Ru", "2g", 0, 0.5, 0.751], ["Ge", "1b", 0.5, 0.5, 0], ["Ge", "1d", 0, 0, 0.5]]}}, "values": {"formation_energy_eV_per_atom": -0.469, "energy_above_hull_meV_per_atom": 0, "cohesive_energy_eV_per_atom": 5.21, "band_gap_eV": 0.64, "gap_is_direct": false, "least_direct_gap_eV": 1.68, "density_g_per_cm3": 9.38, "volume_Å3_per_atom": 14.05, "magnetic_order": "none", "formation_energy_with_spin_orbit_eV_per_atom": -0.469, "band_gap_with_spin_orbit_eV": 0.63, "least_direct_gap_with_spin_orbit_eV": 1.6, "dimensions_of_bonding": 3, "is_polar": false, "nearest_neighbours_Å": {"Li–Ge": 2.63, "Li–Nb": 2.63, "Ru–Ge": 2.63, "Ta–Ru": 2.63}, "neighbours": {"Li": "2 Nb at 2.63 Å, 4 Ge (2 at 2.63 and 2 at 2.64 Å), 2 Ta at 2.64 Å and 6 Ru at 3.04 Å", "Ta": "4 Ru at 2.63 Å, 4 Li at 2.64 Å and 6 Ge at 3.04 Å", "Nb": "4 Li at 2.63 Å, 4 Ru at 2.64 Å and 6 Ge at 3.04 Å", "Ru": "2 Ta at 2.63 Å, 4 Ge (2 at 2.63 and 2 at 2.64 Å), 2 Nb at 2.64 Å and 6 Li at 3.04 Å", "Ge1": "4 Ru at 2.63 Å, 4 Li at 2.64 Å, 4 Ta at 3.04 Å and 2 Nb at 3.04 Å", "Ge2": "4 Li at 2.63 Å, 4 Ru at 2.64 Å, 4 Nb at 3.04 Å and 2 Ta at 3.04 Å"}, "lowest_mixture_of_other_formulas": [{"formula": "Li13Ge5", "space_group": "P-3m1", "share_of_atoms": 0.329, "formation_energy_eV_per_atom": -0.39, "structure_is_by_analogy": true}, {"formula": "Ta2Ru3Ge2", "space_group": "R3m", "share_of_atoms": 0.217, "formation_energy_eV_per_atom": -0.469, "structure_is_from": "OQMD"}, {"formula": "Nb2Ru3Ge2", "space_group": "R3m", "share_of_atoms": 0.19, "formation_energy_eV_per_atom": -0.464, "structure_is_from": "OQMD"}, {"formula": "LiTa5Ru6", "space_group": "Immm", "share_of_atoms": 0.151, "formation_energy_eV_per_atom": -0.423, "structure_is_from": "Alexandria"}, {"formula": "Nb5Ge3", "space_group": "I4/mcm", "share_of_atoms": 0.113, "formation_energy_eV_per_atom": -0.555, "structure_is_from": "Alexandria"}], "energy_above_that_mixture_meV_per_atom": -24}, "notes_on_the_results": {"notes": ["With a gap as narrow as this crystal's, r²SCAN can put the wrong valley lowest, as it does in Ge.", "The formation energy is relative to bcc Li, bcc Ta, bcc Nb, hcp Ru and diamond Ge.", "No moments survive from a start with parallel spins.", "The band gap is indirect, from R to M. The least direct gap lies at a point near k = (0.48, 0.44, 0.5). Here k is in the reciprocal axes of the conventional cell."]}, "run_times": {"relaxation_and_ground_state": ["The learned potential PET-MAD, first guess at the structure, which DFT may not use (8 atoms): 14 s on 4 vCPUs (AMD EPYC).", "r²SCAN single point, 4 runs (8 atoms): from 10 s (96 k-points) to 17 s (432 k-points) on 4 vCPUs (Intel Xeon), summing to 56 s.", "r²SCAN relaxation (8 atoms, 150 k-points, 6 steps): 18 s on 4 vCPUs (Intel Xeon).", "r²SCAN single point with band energies, 4 runs (8 atoms, 245 k-points): from 9 s (bands at 17 k-points) to 24 s (bands at 124 k-points) on 4 vCPUs (Intel Xeon), summing to 55 s.", "r²SCAN+SOC single point with band energies (8 atoms, 96 k-points, bands at 11 k-points): 21 s on 4 vCPUs (Intel Xeon).", "Together these used 11 vCPU-minutes."]}}